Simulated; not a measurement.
{"formula": "Mn2SnV3(PO4)6", "space_group": "P1", "property": "magnetic ground state among collinear orders", "method": {"name": "r²SCAN+U (U = 1.7 eV on Mn and 1 eV on V)", "program": "dft", "known_error": "On oxides and halides with a U in our tests, it told rightly whether a magnet has a net moment or is an antiferromagnet in 158 of 184, missed measured ordered moments by 0.3 μB on average, and gave an order to 10 of 11 that really have none. Its competing phases and elements may have used one too. Put on one zero, their energies agreed within 0.13 meV per atom in nine of ten, but about one magnetic run in fifty ended in another state."}, "notes": ["The moments are spins alone, and a site's is that within a sphere whose radius is about 0.4 of its atom's shortest bond.", "A label such as Mn1 counts that element's sites, in the structure's order.", "The values with spin–orbit coupling rest on a further run, with no atom moved and the spins started along c. All the others leave it out.", "In our tests on oxides, the gap in r²SCAN with a U missed measured ones by 0.5 eV on average, and was about as often too wide as too narrow.", "With a U, an order of the d orbitals can distort a crystal far more than it really does."], "caution": "Some of these results are doubtful; see the notes after them.", "structure": {"cell": {"a": 8.562, "b": 8.566, "c": 8.591, "alpha": 90.28, "beta": 119.69, "gamma": 119.87}, "sites": [["Mn", "1a", 0, 0, 0], ["Mn", "1a", 0.0097, 0.4952, 0.5062], ["Sn", "1a", 0.7137, 0.6439, 0.3579], ["V", "1a", 0.2825, 0.8564, 0.1426], ["V", "1a", 0.2877, 0.359, 0.6433], ["V", "1a", 0.7107, 0.1454, 0.8568], ["P", "1a", 0.1996, 0.4553, 0.245], ["P", "1a", 0.2122, 0.9616, 0.4615], ["P", "1a", 0.4999, 0.249, 0.041], ["P", "1a", 0.5008, 0.7549, 0.9567], ["P", "1a", 0.7892, 0.5408, 0.7509], ["P", "1a", 0.7915, 0.0451, 0.5464], ["O", "1a", 0.0149, 0.2598, 0.082], ["O", "1a", 0.0372, 0.7637, 0.4494], ["O", "1a", 0.1734, 0.4414, 0.4095], ["O", "1a", 0.1791, 0.9418, 0.2673], ["O", "1a", 0.1817, 0.1129, 0.4984], ["O", "1a", 0.1839, 0.6145, 0.1841], ["O", "1a", 0.324, 0.0879, 0.0596], ["O", "1a", 0.3276, 0.5887, 0.7662], ["O", "1a", 0.3802, 0.8111, 0.9968], ["O", "1a", 0.392, 0.3176, 0.8905], ["O", "1a", 0.4113, 0.4794, 0.2967], ["O", "1a", 0.4339, 0.0027, 0.6209], ["O", "1a", 0.5674, 0.4998, 0.6776], ["O", "1a", 0.5749, 0.9997, 0.3853], ["O", "1a", 0.6198, 0.1849, 0.0008], ["O", "1a", 0.6359, 0.704, 0.1169], ["O", "1a", 0.6736, 0.9178, 0.934], ["O", "1a", 0.6862, 0.4117, 0.2386], ["O", "1a", 0.8104, 0.3811, 0.8148], ["O", "1a", 0.8216, 0.0687, 0.7411], ["O", "1a", 0.8225, 0.8859, 0.5263], ["O", "1a", 0.8251, 0.5509, 0.5886], ["O", "1a", 0.9648, 0.7348, 0.9106], ["O", "1a", 0.9749, 0.2365, 0.5643]], "relaxed_in": "r²SCAN+U (U = 1.7 eV on Mn and 1 eV on V)", "starting_structure": "a calculated one from the Materials Project"}, "values": {"magnetic_order": "antiferromagnetic", "kind_of_order_is_decided_in_this_method": false, "net_moment_μB_per_formula_unit": 0.0, "site_moments_μB": {"Mn1": [4.34, -4.34], "Mn2": [4.29, -4.29], "V3": [0.84, -0.84], "V2": [1.49, -1.49], "V1": [1.49, -1.49]}, "with_spin_orbit": {"sizes_of_spin_moments_μB": {"Mn": 4.31, "V": {"from": 0.84, "to": 1.49}}}, "without_it_on_the_same_k_points": {"sizes_of_spin_moments_μB": {"Mn": 4.32, "V": {"from": 0.84, "to": 1.49}}}, "list_of_orders": [{"order": "Mn opposed to V (spins opposed in all of the Mn2–V2 pairs at 2.94 Å, none of the V2–V3 pairs at 4.45 Å and all of the Mn2–V3 pairs at 4.97 Å)", "energy_meV_per_magnetic_atom": -5.2}, {"order": "spins opposed in all of the Mn2–V2 pairs at 2.94 Å, none of the V2–V3 pairs at 4.45 Å and 2/3 of the Mn2–V3 pairs at 4.97 Å", "energy_meV_per_magnetic_atom": -4.8}, {"order": "spins opposed in all of the Mn2–V2 pairs at 2.94 Å, none of the V2–V3 pairs at 4.45 Å and 1/3 of the Mn2–V3 pairs at 4.97 Å", "energy_meV_per_magnetic_atom": -4.2}, {"order": "the ground state's order (spins opposed in all of the Mn2–V2 pairs at 2.94 Å, all of the V2–V3 pairs at 4.45 Å and 1/3 of the Mn2–V3 pairs at 4.97 Å)", "energy_meV_per_magnetic_atom": -0.9}, {"order": "parallel spins", "energy_meV_per_magnetic_atom": 0}]}, "ground_state": {"method": "r²SCAN+U", "program": "dft", "energy_above_hull_meV_per_atom": 9}, "notes_on_the_results": {"notes": ["By their coarse meshes of k-points, the list's energies can be several meV off.", "The crystal's structure is within 0.1 Å of space group R3.", "The crystal's relaxation began in space group R3 with 36 atoms in the primitive cell, and didn't keep that symmetry.", "The magnetic order is undecided, since the lowest states are too close to rank with confidence. One of them has a net moment of 5.0 μB per formula unit, and the values are for another. Spins are opposed in all of the Mn2–V2 pairs at 2.90 Å and in all of the Mn1–V1 pairs at 2.98 Å. The spins form alternating (1 0 −1) layers, 1.0 to 2.5 Å apart.", "This is the lowest state found from 32 collinear starts. The list's distances and energies, per Mn or V atom, are from rougher runs with fewer k-points, on the structure relaxed from parallel spins. With the two compared states relaxed and with the full k-points, this state lies 4.1 meV per Mn or V atom below parallel spins. The order that is lowest in the list has no final run to set against this one, so the pattern of the opposed spins is in doubt. The list leaves out further states, from −1.6 up.", "The electrons with a U may settle in several states, and this is the lowest that a search found in this cell. The orbitals with a U have less symmetry than the starting structure, and the atoms were free to follow. A run that starts from free atoms' orbitals, with high parallel spins, ends instead in a metal. That lies 13 meV per atom above the lowest state that a search of the orbitals finds, with both on a starting guess that a learned potential had relaxed and DFT hadn't."]}}